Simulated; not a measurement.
{"formula": "Ba2GdCl7", "space_group": "P2_1/c", "property": "magnetic ordering temperature, exchange couplings and magnons", "method": {"name": "r²SCAN+rVV10 fit to collinear orders' energies, with a classical Monte Carlo", "program": "The DFT code and UppASD 6.0.2", "known_error": "Our tests had too few crystals with such spins to give its error."}, "notes": ["These values belong to the calculated collinear order, which may well not be the real one, and another order would have others.", "The couplings are from the energies of collinear orders, with the relaxed crystal held. 14 runs were made, in cells of up to 80 atoms. The k-meshes have 5 to 12 points.", "The remaining notes are on the crystal's structure and ground state.", "The gap of a halide in r²SCAN+rVV10 is typically 25 to 35% too narrow, by our tests.", "r²SCAN+rVV10 can choose the wrong magnetic order, or give one to a crystal that really has none."], "caution": "Some of these results are doubtful; see the notes after them.", "structure": {"cell": {"a": 6.763, "b": 15.57, "c": 10.53, "beta": 90.66}, "sites": [["Ba", "4e", 0.2361, 0.0616, 0.3248], ["Ba", "4e", 0.2369, 0.7209, 0.4486], ["Gd", "4e", 0.2825, 0.1266, 0.7839], ["Cl", "4e", 0.0087, 0.242, 0.305], ["Cl", "4e", 0.0104, 0.1044, 0.5843], ["Cl", "4e", 0.2077, 0.5433, 0.2873], ["Cl", "4e", 0.2171, 0.143, 0.0361], ["Cl", "4e", 0.3582, 0.57, 0.6221], ["Cl", "4e", 0.4954, 0.6036, 0.9297], ["Cl", "4e", 0.4963, 0.727, 0.2014]], "relaxed_in": "r²SCAN+rVV10", "starting_structure": "a measured one from the Crystallography Open Database"}, "values": {"curie_temperature_K": null}, "ground_state": {"method": "r²SCAN+rVV10", "program": "dft", "energy_above_hull_meV_per_atom": 0, "magnetic_order": "ferromagnetic", "kind_of_order_is_decided_in_this_method": false}, "notes_on_the_results": {"notes": ["The fit is too poor for any of the figures below to be given as a value. Such a misfit comes from couplings of more than two spins, from orbitals that are filled differently in different orders, or from longer couplings than could be fitted.", "They are fitted to E = −Σ J e·e over pairs of unit vectors, so a positive J favours parallel spins. There are 7 couplings, out to 8.4 Å, which take in those of longer bonds. Of the couplings, 6 are too small to tell from none, and taken as none. The fit misses the energies by 0.01 meV per spin, where those energies span 0.02 meV per spin. The spins are Gd 7.0 μB, by the orders' net moments.", "No coupling reaches 0.01 meV, so its spins are as good as free, and there are no values.", "The remaining notes are on the crystal's structure and ground state.", "Learned potentials relaxed some other structures of this formula and put them higher, and DFT didn't calculate them, so one may still be lower.", "The magnetic order is undecided, since the lowest states are too close to rank with confidence."]}, "run_times": {"this_property": ["r²SCAN+rVV10 single point, 14 runs (spin-polarised): from 23 s (40 atoms, 12 k-points) to 48 s (80 atoms, 6 k-points) on 16 vCPUs (AMD EPYC), summing to 7.8 min."]}}